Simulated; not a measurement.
{"formula": "SrAu2Ga3", "space_group": "C2/m", "property": "plasma frequency and Fermi velocity", "method": {"name": "r²SCAN", "program": "The DFT code and BoltzTraP2 26.3.1", "known_error": "In our tests on 28 metals, its plasma frequencies missed the measured ones by 13% in the median and were mostly too high, most of all in the magnets Fe and FeSn, at 1.7 and 2.6 times the measured."}, "notes": ["BoltzTraP2 interpolated the bands from 1796 irreducible k-points. The sums over the Fermi surface are at 300 K, without spin–orbit coupling. The plasma frequency is Drude's, unscreened. All electrons are taken to have one mean free path λ, which isn't calculated. Correlations that make electrons heavier are left out."], "values": {"plasma_frequency_eV": 4.76, "rms_fermi_velocity_1e5_m_per_s": 7.02, "resistivity_times_mean_free_path_1e-16_ohm_m2": 16.1, "lowest_plasma_frequency_eV": 3.62, "highest_plasma_frequency_eV": 5.67, "resistivity_times_mean_free_path_along_best_axis_1e-16_ohm_m2": 11.8, "resistivity_times_mean_free_path_along_worst_axis_1e-16_ohm_m2": 24.2}, "structure": {"cell": {"a": 15.852, "b": 4.355, "c": 8.158, "beta": 114.09}, "sites": [["Sr", "4i", 0.144, 0, 0.0945], ["Au", "4i", 0.1775, 0, 0.6385], ["Au", "4i", 0.4877, 0, 0.8197], ["Ga", "4i", 0.008, 0, 0.35], ["Ga", "4i", 0.3233, 0, 0.5549], ["Ga", "4i", 0.3649, 0, 0.2365]], "relaxed_in": "r²SCAN", "starting_structure": "a calculated one from the Alexandria database"}, "ground_state": {"method": "r²SCAN", "program": "dft", "energy_above_hull_meV_per_atom": 68, "magnetic_order": "none"}, "notes_on_the_results": {"notes": ["The plasma frequency is 5.67 eV along b, 4.75 at 4° from a and 3.62 at 4° from the normal to the ab plane, with a root mean square of 4.76. On their own k-mesh, these sums have 0.38 states per eV and atom at the Fermi level.", "The resistivity times λ is 11.8 × 10⁻¹⁶ Ω m² along b, 16.9 at 4° from a and 24.2 at 4° from the normal to the ab plane, with a harmonic mean of 16.1."]}, "run_times": {"this_property": ["r²SCAN single point with band energies, 8 runs (12 atoms, 200 k-points): from 15 s (bands at 320 k-points) to 94 s (bands at 898 k-points) on 16 vCPUs, summing to 5.1 min.", "BoltzTraP2, band interpolation and Boltzmann transport, 4 runs (12 atoms, 7 bands): from 5 s (95 irreducible k-points) to 22 s (1,796 irreducible k-points) on 4 vCPUs (Intel Xeon), summing to 39 s.", "Together these used 84 vCPU-minutes."]}}